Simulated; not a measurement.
{"formula": "Sr5Nb5O16", "space_group": "Pmn2_1", "property": "Bader charges", "method": {"name": "r²SCAN, with Bader's analysis of the density", "program": "our DFT code", "known_error": "In our tests on over 100 crystals, our DFT code's and VASP's mean charges of an element differed by 0.01 e in the median, and by about 0.3 e at most, in perchlorates, where our DFT code's match a calculation with all the electrons."}, "notes": ["Sites are numbered by element in the order of the structure's list, and are given only where an element's atoms differ by 0.05 e or more.", "A Bader charge is not an oxidation state: in a salt it's usually smaller, and in an alloy it also counts how the atoms share the space.", "Our own script averages the atoms' charges, and gives any maximum of the density on a bond between two like atoms of a non-metal or metalloid to those atoms.", "Electrons between the atoms, as in an electride, count as an atom's unless the density has a maximum there."], "structure": {"cell": {"a": 3.995, "b": 32.805, "c": 5.686}, "sites": [["Sr", "2a", 0, 0.0294, 0], ["Sr", "2a", 0, 0.1636, 0.4835], ["Sr", "2a", 0, 0.2509, 0.9905], ["Sr", "2a", 0, 0.3404, 0.4961], ["Sr", "2a", 0, 0.4672, 0.9379], ["Nb", "2a", 0, 0.5731, 0.9639], ["Nb", "2a", 0, 0.66, 0.4878], ["Nb", "2a", 0, 0.7492, 0.9891], ["Nb", "2a", 0, 0.8386, 0.4895], ["Nb", "2a", 0, 0.9243, 0.9931], ["O", "2a", 0, 0.1651, 0.9907], ["O", "2a", 0, 0.2504, 0.4895], ["O", "2a", 0, 0.334, 0.9963], ["O", "2a", 0, 0.4191, 0.4892], ["O", "2a", 0, 0.5311, 0.185], ["O", "2a", 0, 0.5398, 0.7056], ["O", "2a", 0, 0.6197, 0.2552], ["O", "2a", 0, 0.6285, 0.7774], ["O", "2a", 0, 0.7034, 0.2221], ["O", "2a", 0, 0.7116, 0.7131], ["O", "2a", 0, 0.789, 0.2604], ["O", "2a", 0, 0.7954, 0.7548], ["O", "2a", 0, 0.8732, 0.209], ["O", "2a", 0, 0.8783, 0.7446], ["O", "2a", 0, 0.9614, 0.2396], ["O", "2a", 0, 0.9643, 0.7622]], "relaxed_in": "r²SCAN", "starting_structure": "a calculated one from the Materials Project"}, "values": {"mean_charges_e": {"Sr": 1.64, "Nb": 2.57, "O": -1.31}, "charges_of_unlike_sites_e": {"Sr1": 1.64, "Sr2": 1.61, "Sr3": 1.64, "Sr4": 1.64, "Sr5": 1.67, "Nb1": 2.82, "Nb2": 2.77, "Nb3": 2.64, "Nb4": 2.72, "Nb5": 1.88, "O1": -1.31, "O2": -1.35, "O3": -1.32, "O4": -1.3, "O5": -1.27, "O6": -1.24, "O7": -1.26, "O8": -1.31, "O9": -1.35, "O10": -1.35, "O11": -1.36, "O12": -1.36, "O13": -1.33, "O14": -1.31, "O15": -1.3, "O16": -1.3}, "mean_basin_volumes_Å3": {"Sr": 16.8, "Nb": 11.5, "O": 14.5}}, "ground_state": {"method": "r²SCAN", "program": "our DFT code", "energy_above_hull_meV_per_atom": 58, "magnetic_order": "none"}, "run_times": {"this_property": ["Our DFT code, r²SCAN single point with Bader charges (52 atoms, 126 k-points): 4.0 min on 16 vCPUs (Intel Xeon)."]}}